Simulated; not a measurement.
{"formula": "Al2Si2O7", "space_group": "C2/c", "property": "point defect", "of": {"defect": "P on Si's site"}, "method": {"name": "HSE06 supercell at one k-point, with the atoms held where r²SCAN left them after a search in PBEsol, and corrected for its size", "program": "VASP 6.6.1, with our DFT code for the band gap and the permittivities, and pydefect 0.10.1 for the correction", "known_error": "Twenty donors' levels were 0.13 eV from measured ones on average, but the eight deeper than 0.1 eV were 0.3 off and the worst 1.2."}, "notes": ["Charges from +1 to −1 were calculated, in a supercell of 88 atoms whose images lie 9.5 Å apart. There, at one mean-value k-point, away from Γ, VASP relaxed twelve defect structures with PBEsol, and then, with r²SCAN, the best at each charge that the defect held. A relaxation stops, often at its first step in the second functional, once it is predicted to gain under 4 meV more in the first or 8 meV in the second, and that gain is counted. One that runs out of steps may have up to 50 meV left. The size correction (after Kumagai and Oba) uses a static permittivity of 5.7 to 7.1 by axis.", "Only the nearest neighbours are listed, so longer bonds may be left out.", "The remaining notes are on the crystal's structure and ground state.", "The gap in r²SCAN is typically 20 to 30% too narrow, by our tests."], "caution": "Some of these results are doubtful; see the notes after them.", "values": {"host_band_gap_eV": 7.19, "stable_charges": null, "transition_levels": [{"charges": "+1/-1", "above_valence_band_eV": null, "below_conduction_band_eV": null}]}, "structure": {"cell": {"a": 6.91, "b": 7.656, "c": 9.4, "beta": 111.5}, "sites": [["Al", "8f", 0.1753, 0.0743, 0.4782], ["Si", "8f", 0.2386, 0.2533, 0.7953], ["O", "4e", 0, 0.6817, 0.25], ["O", "8f", 0.1078, 0.0901, 0.1055], ["O", "8f", 0.2144, 0.4209, 0.106], ["O", "8f", 0.2192, 0.2685, 0.366]], "relaxed_in": "r²SCAN", "starting_structure": "a calculated one from the Materials Project"}, "ground_state": {"method": "r²SCAN", "program": "our DFT code", "energy_above_hull_meV_per_atom": 8, "magnetic_order": "none"}, "notes_on_the_results": {"notes": ["VASP then ran HSE06 on three of the defect's structures and on the perfect cell, with the atoms held. Those are the states that were stable in r²SCAN or might become so, and the hybrid hasn't tested any other charge. The valence-band top is the perfect cell's highest level, moved by r²SCAN's step from its k-point to the true top, and the gap of 7.2 eV is HSE06's by our DFT code.", "As the Fermi level rises through the gap, the defect's charge seems to go from +1 to −1. (+1/−1) isn't settled: at a charge of 0, the study in r²SCAN, with self-interaction taken out, traps its electron, and the hybrid binds it less than that study does, and by under 0.6 eV if at all, on a structure from that study. Whatever that state's energy, the charges +1 and −1 cross 5.79 eV above the valence-band top and 1.40 eV below the conduction-band bottom, so the donor level is at least that deep. The charge of −1 may not be stable at all, since the state at a charge of 0 may lie lower.", "Counting from the valence-band top, the study from r²SCAN's energies, in the same gap, has (+1/0) at 5.40 eV; (0/−1) unsettled at 6.18 eV. That study's energy at a charge of 0 isn't plain r²SCAN's, whose self-interaction tends to spread a carrier. The trapped electron's energy is taken from its orbital, as calculated in the same structure without that carrier. Not all of that study's levels are settled.", "At a charge of +1, it has 4 O at 1.51 to 1.57 Å, where Si had 4 O at 1.59 to 1.65 Å. At a charge of −1, it has 3 O at 1.58 to 1.68 Å, where Si had 4 O at 1.59 to 1.65 Å (of which 1 O is now 2.59 Å away), and one O atom has moved 1.1 Å away from the defect's site.", "With self-interaction taken out, the study in r²SCAN traps an electron 1.78 eV from the conduction-band bottom, at a charge of 0. Methods can differ by half an eV or more on such a carrier, even on one structure.", "These further numbers aren't settled. A state at a charge of 0 isn't counted, since a carrier is bound less than in r²SCAN with its self-interaction taken out. If it is counted, then by HSE06's own states, at +1, 0 and −1, the metastable (+1/0) lies 0.59 eV below the conduction-band bottom.", "HSE06 often makes so wide a gap too narrow, by a few tenths of an eV or, in the widest, by over 2 eV, so levels may lie further from one edge or both than is given, and one just inside the true gap may be missed."]}, "run_times": {"this_property": ["Our DFT code, r²SCAN single point (22 atoms, 45 k-points): 8 s on 4 vCPUs (AMD EPYC).", "Our DFT code, HSE06 single point (22 atoms, 30 k-points): 32 s on 16 vCPUs (AMD EPYC).", "Our DFT code, r²SCAN single point with band energies (22 atoms, 108 k-points, bands at 4 k-points): 6 s on 16 vCPUs (AMD EPYC).", "Our DFT code, r²SCAN DFPT Γ-point phonons, permittivity and Born charges with their ground state (22 atoms, 45 k-points, further k-points of its own for the field's response): 4 s on one H100 GPU.", "pydefect, finite-size charge corrections, 17 runs: 2 to 4 s each on 4 vCPUs (AMD EPYC), summing to 40 s.", "Its runs, timed or not, include those on the perfect crystal, and the semilocal search for the defect's structures."]}}